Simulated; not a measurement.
{"formula": "La2NiRhO6", "space_group": "C2/m", "property": "relaxed structure and formation energy", "method": {"name": "r²SCAN+U (U = 2.4 eV on Ni)", "program": "dft", "known_error": "On oxides and halides with a U in our tests, it missed measured formation enthalpies by 0.03 eV per atom and volumes by 1% on average. Its competing phases and elements may have used any of our builds. Put on one zero, their energies agreed within 0.13 meV per atom in nine of ten, but about one magnetic run in fifty ended in another state."}, "notes": ["A learned potential took the relaxation's first steps, and DFT finished it. No distortion of lower symmetry was looked for, except any that an order of spins or orbitals brings, so the crystal may be unstable against one.", "The hull is built from a list of measured and predicted phases of these elements, in the same method. Most of those were relaxed by a learned potential and then loosely by DFT, which in a few left the potential's cell as it was.", "The energies of the metals with a U, and of O₂, F₂ and Cl₂, each have a shift that is fitted to measured formation enthalpies.", "A label such as O1 counts that element's sites, in the structure's order.", "The formation energy is relative to double hcp La, Ni's fitted energy, fcc Rh and O₂'s fitted energy.", "The calculation leaves out spin–orbit coupling, which is strong on Rh, and can change or remove the moments, and with them the order and any gap.", "r²SCAN+U can choose the wrong magnetic order, or give one to a crystal that really has none."], "caution": "Some of these results are doubtful; see the notes after them.", "values": {"formation_energy_eV_per_atom": -2.503, "energy_above_hull_meV_per_atom": 10, "band_gap_eV": 0.0, "states_at_fermi_level_per_eV_per_atom": 0.08, "unenhanced_sommerfeld_coefficient_mJ_per_K2_per_mol_of_atoms": 0.18, "density_g_per_cm3": 7.27, "volume_Å3_per_atom": 12.23, "magnetic_order": "ferromagnetic", "kind_of_order_is_decided_in_this_method": true, "net_moment_μB_per_formula_unit": 3.0, "dimensions_of_bonding": 3, "is_polar": false, "nearest_neighbours_Å": {"Rh–O": 1.97, "Ni–O": 2.03, "La–O": 2.35}, "neighbours": {"La": "11 O at 2.35 to 3.13 Å [1 more O at 3.26 Å]", "Ni": "6 O (4 at 2.03 and 2 at 2.06 Å) [NiO₆ octahedron, angles 85 to 95°]", "Rh": "6 O (4 at 1.97 and 2 at 2.05 Å) [RhO₆ octahedron]", "O1": "1 Rh at 2.05 Å, 1 Ni at 2.06 Å (Rh–O–Ni 152°) and 3 La (1 at 2.35 and 2 at 2.78 Å)", "O2": "1 Rh at 1.97 Å, 1 Ni at 2.03 Å (Rh–O–Ni 156°) and 4 La (2 at 2.49 to 2.50 and 2 at 3.10 to 3.13 Å)"}, "shortest_distances_of_other_pairs_Å": {"La–Ni": 3.38, "La–Rh": 3.39, "La–La": 3.86, "Ni–Rh": 3.92}, "lowest_mixture_of_other_formulas": [{"formula": "La5Rh2O12", "space_group": "C2/m", "share_of_atoms": 0.633, "formation_energy_eV_per_atom": -2.885, "structure_is_from": "Alexandria"}, {"formula": "NiO", "space_group": "Fm-3m", "share_of_atoms": 0.2, "formation_energy_eV_per_atom": -1.234, "structure_is_from": "the Materials Project"}, {"formula": "LaRhO3", "space_group": "Pnma", "share_of_atoms": 0.167, "formation_energy_eV_per_atom": -2.478, "structure_is_from": "the Materials Project"}], "energy_above_that_mixture_meV_per_atom": -16}, "structure": {"cell": {"a": 9.726, "b": 5.463, "c": 5.611, "beta": 124.9}, "sites": [["La", "4i", 0.2508, 0, 0.7438], ["Ni", "2a", 0, 0, 0], ["Rh", "2d", 0, 0.5, 0.5], ["O", "4i", 0.2513, 0, 0.1627], ["O", "8j", 0.0512, 0.2509, 0.307]], "relaxed_in": "r²SCAN+U (U = 2.4 eV on Ni)", "before_relaxation": {"source": "a calculated one from the Alexandria database", "space_group": "C2/m", "cell": {"a": 9.762, "b": 5.541, "c": 5.686, "beta": 125.3}, "sites": [["La", "4i", 0.2506, 0, 0.7393], ["Ni", "2a", 0, 0, 0], ["Rh", "2d", 0, 0.5, 0.5], ["O", "4i", 0.2532, 0, 0.1575], ["O", "8j", 0.0556, 0.2504, 0.3093]]}}, "notes_on_the_results": {"notes": ["The states at the Fermi level are averaged over about 0.1 eV. Its bands overlap so little that this average may be what gives it most of them, so they and the Sommerfeld coefficient are only rough.", "Through its 11 O, La shares faces with 4 La, 3 Ni and 3 Rh, edges with 2 La, 1 Ni and 1 Rh, and corners with 10 La. Through its 6 O, Ni shares faces with 6 La, edges with 2 La, and corners with 6 Rh. Through its 6 O, Rh shares faces with 6 La, edges with 2 La, and corners with 6 Ni.", "The crystal lies 10 meV per atom above another structure of this formula, one from the Materials Project in space group P2_1/c. That structure has a formation energy of −2.512 eV per atom and 12.3 Å³ per atom, and is listed with 20 atoms in its primitive cell. On its own mesh of k-points, that structure's gap is 0.3 eV in r²SCAN+U (a full calculation may find another magnetic order, and a gap that differs by about 1 eV).", "Occupations of the d shells' natural orbitals, out of 1 for each spin, with U = 2.4 eV on Ni: Ni, majority 1.00 × 3, 0.98 × 2 and minority 0.99 × 2, 0.97, 0.16 × 2.", "The electrons with a U may settle in several states, and this is the lowest that a search found in this cell.", "Any gap is under 0.05 eV, as the valence and conduction bands touch or nearly do. They are at most 0.03 eV apart.", "The crystal comes out as a metal with its U, which suits insulators: a U favours moments, and an order of charges or orbitals that would open a gap can be missed."]}, "run_times": {"relaxation_and_ground_state": ["The learned potential PET-OMat, first guess at the structure, which DFT may not use (10 atoms): 6 s on 4 vCPUs (Intel Xeon).", "r²SCAN+U single point, 10 runs (10 atoms): from 8 s (48 k-points, spin-polarised, light settings) to 28 s (180 k-points, spin-polarised, light settings) on 4 vCPUs (Intel Xeon), summing to 3.0 min.", "r²SCAN+U single point, 14 runs (spin-polarised): from 6 s (20 atoms, 72 k-points, light settings) to 9.9 min (40 atoms, 256 k-points) on 16 vCPUs, summing to 19 min.", "r²SCAN+U search for the lowest filling of the orbitals, 2 runs (10 atoms, 3×3×3 k-mesh, spin-polarised, light settings): 13 to 59 s each on 4 vCPUs (Intel Xeon).", "r²SCAN+U relaxation, 4 runs: from 9 s (10 atoms, 300 k-points, 7 steps) to 3.2 min (40 atoms, 45 k-points, spin-polarised, 9 steps) on 16 vCPUs, summing to 6.5 min.", "r²SCAN+U single point with band energies, 2 runs (10 atoms, 1,024 k-points, spin-polarised): 26 s (bands at 16 k-points) and 75 s (bands at 477 k-points) on 16 vCPUs (Intel Xeon).", "Together these used 7.7 vCPU-hours."]}}